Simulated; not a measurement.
{"formula": "GaMoO4", "space_group": "I4_1md", "property": "effective masses", "method": {"name": "r²SCAN+U without spin–orbit coupling or phonons, as the bare bands' conductivity masses, averaged over each edge's carriers at 300 K", "program": "The DFT code and BoltzTraP2 26.3.1"}, "notes": ["A carrier's mass is the harmonic mean over directions.", "The distance to the next band is the least at one k-point, among the states within 0.1 eV of the edge.", "The moments are held in their order, which a real crystal may have lost at 300 K. Another order, even of nearly the same energy, can halve or double a heavy mass.", "These masses can depend strongly on the U, and with the same U two codes differed by a quarter in one of our tests. Real carriers in such a crystal may hop as small polarons, which are left out.", "Coordinates of k are in the reciprocal axes of the conventional cell.", "The remaining notes are on the crystal's structure and ground state.", "The gap in r²SCAN+U may be too narrow, but a U on Mo or W can also open a gap in a crystal that is really a metal.", "r²SCAN+U can choose the wrong magnetic order, or give one to a crystal that really has none.", "A U can give moments to a compound with one d electron that really has none, as it does the metal SrVO₃, and VO₂, whose ions really pair."], "caution": "Some of these results are doubtful; see the notes after them.", "structure": {"cell": {"a": 6.411, "c": 6.196}, "sites": [["Ga", "4a", 0, 0, 0], ["Mo", "4a", 0, 0, 0.4819], ["O", "8b", 0, 0.1938, 0.2479], ["O", "8b", 0, 0.206, 0.7631]], "relaxed_in": "r²SCAN+U (U = 2.7 eV on Mo)", "starting_structure": "a calculated one from the Alexandria database"}, "values": {"electron_mass_mₑ": 3.6, "electron_masses_by_direction_mₑ": {"in the ab plane": 3.2, "along c": 4.8}, "electron_density_of_states_mass_mₑ": 11, "effective_density_of_conduction_states_at_300_K_per_cm3": 9e+20, "conduction_bottom_at": "zone-boundary point k = (0.5, 0, 0.5)", "distance_to_the_next_conduction_band_of_its_spin_eV": 0.06, "hole_mass_mₑ": 6.0, "hole_masses_by_direction_mₑ": {"in the ab plane": 4.7, "along c": 13}, "hole_density_of_states_mass_mₑ": 15, "effective_density_of_valence_states_at_300_K_per_cm3": 1.5e+21, "valence_top_at": "zone-boundary point k = (0.5, 0.5, 0)", "distance_to_the_next_valence_band_of_its_spin_eV": 0.47}, "ground_state": {"method": "r²SCAN+U", "program": "dft", "energy_above_hull_meV_per_atom": 20, "magnetic_order": "antiferromagnetic"}, "notes_on_the_results": {"notes": ["The conduction band comes within 0.02 eV of its bottom at the zone-boundary point k = (0.5, 0.5, 0) too.", "HSE06 puts the conduction bottom at zone-boundary point k = (0.5, 0.5, 0), so the electrons' masses may differ from these.", "HSE06 puts the valence top at zone-boundary point k = (0.5, 0.5, 0.5), so the holes' masses may differ from these."], "on_the_method": {"known_error": "We have no test on magnets or on bands as narrow as its electrons' and holes', whose masses depend strongly on the functional and the U, and whose real carriers often hop as small polarons."}}, "run_times": {"this_property": ["r²SCAN+U single point with band energies, 6 runs (12 atoms, 7×7×7 k-mesh, spin-polarised): from 12 s (bands at 1 k-point) to 35 s (bands at 320 k-points) on 16 vCPUs (AMD EPYC), summing to 2.5 min.", "BoltzTraP2, band interpolation and Boltzmann transport (12 atoms, 8 bands, 611 irreducible k-points): 12 s on 4 vCPUs (AMD EPYC).", "Together these used 42 vCPU-minutes."]}}